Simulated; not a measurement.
{"formula": "Zr3CoGe3", "space_group": "C2/m", "property": "orbital make-up of the electronic states", "method": {"name": "r²SCAN, with Löwdin's projections of the states", "program": "our DFT code", "known_error": "In our tests on 61 crystals, our DFT code and VASP agreed within 0.05 eV on a centre and 1 point on a share nine times in ten, but another choice of orbitals often changes a share by 10 to 60% of itself, and typically moves a centre by 0.1 eV, or by 0.3 for an early metal's d and 0.7 for a metal's p."}, "notes": ["Our DFT code projects the states on free atoms' orbitals, made orthogonal by Löwdin's method, and our own script averages over energy, so counts and shares are approximate.", "A shell's centre is the mean energy of the middle 80% of its filled states, over all its element's atoms, and its marks are the means around their 10% and 90% points. Its count includes its share of the bonds, so a formally empty shell has one too.", "Energies are from the Fermi level, and states are counted down to −12 eV, or −17 for Zr 4d, Ge 4s and Ge 4p. A shell may have gaps between its marks, so its centre is a mean and needn't be a level. Weight in a distant band can pull a mark far out, and the centre too.", "Densities of states are of both spins, and are converged to about 5%, except beside narrow peaks and in dips. Those at the Fermi level are averaged over about 0.1 eV, so beside a steep edge they take in its tail.", "The rest of the states lies in shells that aren't named, such as most elements' outer s, or in no orbital, as between the atoms. Most metals' empty p shells aren't projected on, so their neighbours' counts and shares take in part of that weight.", "The remaining notes are on the crystal's structure and ground state.", "r²SCAN puts the magnetic metals Cr, Fe and Co too low in energy beside many of their compounds, so one that has been made can seem unstable, most of all where that element is among its competing phases."], "caution": "The crystal's structure or ground state is in some doubt; see the notes after the results.", "values": {"filled_shells": {"Zr 4d": {"electrons_per_atom": 3.1, "centre_eV": -2.26, "lower_mark_eV": -6.4, "upper_mark_eV": -0.5}, "Co 3d": {"electrons_per_atom": 7.9, "centre_eV": -1.84, "lower_mark_eV": -3.5, "upper_mark_eV": -0.6}, "Ge 4s": {"electrons_per_atom": 1.3, "centre_eV": -9.33, "lower_mark_eV": -11.2, "upper_mark_eV": -5.6}, "Ge 4p": {"electrons_per_atom": 3.0, "centre_eV": -3.44, "lower_mark_eV": -6.3, "upper_mark_eV": -1.4}}, "states_at_the_fermi_level_per_eV_per_atom": 0.43, "mean_states_per_eV_per_atom_in_ranges_from_the_fermi_level": {"−1.5 to 0 eV": 0.75, "−0.3 to 0 eV": 0.51, "0 to 0.3 eV": 0.38, "0 to 1.5 eV": 0.49}, "shares_at_the_fermi_level_percent": {"Zr 4d": 56, "Co 3d": 27, "Ge 4p": 11, "Ge 4s": 1, "the rest": 5}, "states_at_the_fermi_level_per_eV_per_atom_of_its_element": {"Zr 4d": 0.57, "Co 3d": 0.8, "Ge 4s": 0.009, "Ge 4p": 0.11}}, "structure": {"cell": {"a": 9.952, "b": 3.904, "c": 13.327, "beta": 109.66}, "sites": [["Zr", "4i", 0.0191, 0, 0.3815], ["Zr", "4i", 0.1043, 0, 0.9219], ["Zr", "4i", 0.2394, 0, 0.2331], ["Co", "4i", 0.2623, 0, 0.6171], ["Ge", "4i", 0.3514, 0, 0.4614], ["Ge", "4i", 0.3782, 0, 0.9241], ["Ge", "4i", 0.4799, 0, 0.7638]], "relaxed_in": "r²SCAN", "starting_structure": "a guess, made by putting other elements into a known structure and scaling its cell"}, "ground_state": {"method": "r²SCAN", "program": "our DFT code", "energy_above_hull_meV_per_atom": 9, "magnetic_order": "antiferromagnetic"}, "notes_on_the_results": {"notes": ["Within 1.5 eV of the Fermi level the density of states, per eV and atom and averaged over about 0.1 eV, is highest (1.01) at −1.10 eV. Within 1.5 eV of the Fermi level it is lowest (0.37) at +0.20 eV.", "The remaining notes are on the crystal's structure and ground state.", "DFT often gives a metal weak moments that the real one lacks, so this one's may not be real."]}, "run_times": {"this_property": ["Our DFT code, r²SCAN single point with density of states (28 atoms, 105 k-points, 702-point k-mesh for the density of states, spin-polarised): 5.6 min on 16 vCPUs (AMD EPYC)."]}}